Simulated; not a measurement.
{"formula": "K2PtTe3O12", "space_group": "R-3m", "property": "band gap under pressure", "method": {"name": "r²SCAN, from cells of slightly less and more volume with the shape and atoms relaxed, at 0 K", "program": "dft", "known_error": "In our tests of r²SCAN on nine mostly stiff crystals without moments, the gap's dE/d ln V was on average 1.0 eV from the measured one and its dE/dP 7 meV per GPa, though a soft crystal's error per GPa can be many times that."}, "notes": ["The slopes leave out spin–orbit coupling, which can change them.", "The remaining notes are on the crystal's structure and ground state.", "In our tests on compounds of Rh, Ir, Pd, Pt or Au with oxygen or a halogen, the gap in r²SCAN was typically 30 to 50% narrower than HSE06's, which may itself be too wide.", "With spin–orbit coupling a gap in r²SCAN is usually too narrow, so it needn't be nearer the real one than the gap without."], "structure": {"cell": {"a": 7.224, "c": 16.973}, "sites": [["K", "6c", 0, 0, 0.3719], ["Pt", "3a", 0, 0, 0], ["Te", "9d", 0.5, 0, 0.5], ["O", "18h", 0.1311, 0.8689, 0.1889], ["O", "18h", 0.1395, 0.8605, 0.9428]], "relaxed_in": "r²SCAN", "starting_structure": "a guess, made by putting other elements into another crystal's structure, and relaxing or resizing it with learned potentials"}, "values": {"gap_slope_with_pressure_meV_per_GPa": 62.2, "gap_slope_with_log_volume_eV": -7.12, "least_direct_gap_slope_with_log_volume_eV": -7.12, "hydrostatic_bulk_modulus_GPa": 115}, "ground_state": {"method": "r²SCAN", "program": "dft", "energy_above_hull_meV_per_atom": 0, "band_gap_eV": 1.7, "band_gap_with_spin_orbit_eV": 1.56, "magnetic_order": "none"}, "notes_on_the_results": {"notes": ["With 2% less and more volume (steps of 0.02 in ln V), and the shape and atoms relaxed, the pressure changes by +2.37 and −2.21 GPa, which is a bulk modulus of 115 GPa. Each 1% of volume changes a by 0.27% and c by 0.46%.", "The r²SCAN gap changes by +145 meV when squeezed and by −140 meV when stretched, so dE/d ln V is −7.12 eV and dE/dP is 62.2 meV per GPa.", "The gap stays direct, so the least direct gap has nearly the same slope."]}, "run_times": {"this_property": ["r²SCAN relaxation in a fixed cell, 5 runs (18 atoms, 175 k-points): from 4 s (1 step) to 21 s (4 steps) on 16 vCPUs, summing to 59 s.", "r²SCAN single point with band energies, 3 runs (18 atoms, 50 k-points): from 5 s (bands at 13 k-points) to 6 s (bands at 24 k-points) on 4 vCPUs (AMD EPYC), summing to 16 s.", "Together these used 17 vCPU-minutes."]}}